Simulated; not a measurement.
{"formula": "RbMnP3O9", "space_group": "Pnma", "property": "altermagnetism and spin splitting", "method": {"name": "r²SCAN+U (U = 1.7 eV on Mn)", "program": "dft", "known_error": "Its classing of a given order agreed with a second analysis for all 137 antiferromagnets in our tests, and r²SCAN overstated the largest splitting by 40% in the one metal that we set against photoemission (Yang et al., arXiv:2405.12575)."}, "notes": ["These values belong to the calculated collinear order, which may well not be the real one, and another order would have others.", "In the calculated order, spins are opposed in all of the Mn–Mn pairs at 4.81 Å and in none at 6.44 Å. The real crystal's pattern can be another.", "The splittings leave out spin–orbit coupling, and are between each band and the same band of the other spin at its k-point. A mean splitting is over a mesh of 251 k-points that is skewed to keep off the planes where symmetry allows no splitting. Bands are paired in order of energy, which understates a splitting where they cross.", "The remaining notes are on the crystal's structure and ground state.", "In our tests on oxides of divalent Mn or Ni, the gap in r²SCAN with a U was mostly too narrow, by up to 1.8 eV.", "r²SCAN+U can choose the wrong magnetic order, or give one to a crystal that really has none."], "caution": "Some of these results are doubtful; see the notes after them.", "structure": {"cell": {"a": 9.477, "b": 7.371, "c": 12.204}, "sites": [["Rb", "4c", 0.0973, 0.25, 0.085], ["Mn", "4c", 0.4856, 0.25, 0.7161], ["P", "4c", 0.202, 0.25, 0.5446], ["P", "8d", 0.2464, 0.0472, 0.3488], ["O", "4c", 0.0974, 0.25, 0.6337], ["O", "4c", 0.2913, 0.25, 0.312], ["O", "4c", 0.3568, 0.25, 0.5672], ["O", "8d", 0.1199, 0.0531, 0.8698], ["O", "8d", 0.1427, 0.5224, 0.2682], ["O", "8d", 0.1673, 0.0817, 0.4636]], "relaxed_in": "r²SCAN+U (U = 1.7 eV on Mn)", "starting_structure": "a calculated one from the Materials Cloud three-dimensional crystals database, as copied in the data set Massive Atomic Diversity"}, "values": {"is_altermagnet": true, "largest_spin_moment_within_a_sphere_μB": 4.26, "wave_type": "d", "mean_splitting_in_the_top_1_eV_of_filled_states_eV": 0.0, "mean_splitting_in_the_bottom_1_eV_of_empty_states_eV": 0.005, "largest_splitting_in_those_filled_states_eV": 0.002, "is_clearly_below_other_sorts_of_order": false, "best_other_order_less_best_altermagnet_meV_per_magnetic_atom": 0.0}, "ground_state": {"method": "r²SCAN+U", "program": "dft", "energy_above_hull_meV_per_atom": 0, "magnetic_order": "antiferromagnetic", "kind_of_order_is_decided_in_this_method": false}, "notes_on_the_results": {"notes": ["It is an altermagnet, of d-wave type. No translation or inversion takes one spin's atoms to the other's, but a twofold screw rotation does. So the two spins' bands are split, with a sign that changes across two surfaces through Γ. Of the orders that were searched, the best that isn't an altermagnet lies within 0.5 meV per Mn of it, which is too close to rank. That compares the best order of each sort on the structure and k-points of the search's rougher runs, and so leaves out what each gains by relaxing. An order that alternates from cell to cell is no altermagnet. For each of the 7 distinct ways to double the cell, the one that is most like this order was also run, with no atom moved from this order's own relaxed structure. The lowest of those, which alternates across the (001) planes, lies within 0.5 meV per Mn of it, which is too close to rank. The energy that is given for the best other order counts the lowest of the doubled cells too.", "The remaining notes are on the crystal's structure and ground state.", "The magnetic order is undecided, since the lowest states are too close to rank with confidence.", "The gap depends on the order: in r²SCAN+U and on the same k-points, another state, with a net moment of 2.5 μB per formula unit, has a gap that is 0.08 eV narrower."]}, "run_times": {"this_property": ["r²SCAN+U single point with band energies (56 atoms, 54 k-points, bands at 125 k-points, spin-polarised): 3.3 min on 16 vCPUs (AMD EPYC).", "r²SCAN+U single point, 8 runs (spin-polarised): from 35 s (56 atoms, 32 k-points) to 71 s (112 atoms, 16 k-points) on 16 vCPUs (AMD EPYC), summing to 7.7 min.", "Together these used 2.9 vCPU-hours."]}}